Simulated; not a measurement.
{"formula": "BiMn7O12", "space_group": "C2/m", "property": "band gap", "method": {"name": "HSE06, without phonons or spin–orbit coupling", "program": "dft", "known_error": "In our tests on 44 magnetic insulators of 3d metals, HSE06 missed the measured gap, mostly an edge of absorption, by 0.7 eV on average, and was usually too wide."}, "notes": ["Those differ slightly, which adds to the error of any difference between the runs, and can by itself fail a check.", "The least direct gap is taken within one spin.", "Spin–orbit coupling, which is left out, may narrow or close this gap.", "In our tests on 266 insulators with bismuth, it took 0.45 eV off the gap in the median, and up to 1.7.", "HSE06's band edges were sought on its k-mesh, at points where the ground state's bands lie at or near their edges, and where its own levels pointed to a narrower gap. So a place that symmetry doesn't fix is usually taken from those bands, and is only rough.", "HSE06 can hold up moments and open a false gap in a compound that is really a metal, as many with one d electron or a mixed valence are.", "HSE06 with spin–orbit coupling isn't set up here for magnets.", "Coordinates of k are in the reciprocal axes of the conventional cell.", "The remaining notes are on the crystal's structure and ground state.", "r²SCAN+U can choose the wrong magnetic order, or give one to a crystal that really has none."], "caution": "The crystal's structure or ground state is in some doubt; see the notes after the results.", "structure": {"cell": {"a": 10.543, "b": 7.459, "c": 7.512, "beta": 134.97}, "sites": [["Bi", "2a", 0, 0, 0], ["Mn", "2b", 0, 0.5, 0], ["Mn", "2c", 0, 0, 0.5], ["Mn", "2d", 0, 0.5, 0.5], ["Mn", "4e", 0.25, 0.25, 0], ["Mn", "4f", 0.25, 0.25, 0.5], ["O", "4i", 0.306, 0, 0.135], ["O", "4i", 0.3114, 0, 0.49], ["O", "8j", 0.0035, 0.1755, 0.313], ["O", "8j", 0.1751, 0.3095, 0.1664]], "relaxed_in": "r²SCAN+U (U = 1.7 eV on Mn)", "starting_structure": "a calculated one from the Materials Project"}, "values": {"band_gap_eV": 0.17, "gap_type": "indirect", "valence_top_at": "near k = (0.4, 0, 0.18)", "conduction_bottom_at": "Γ", "least_direct_gap_eV": 0.75, "least_direct_gap_at": "near k = (0.4, 0, 0.1)", "band_gap_with_spin_orbit_eV": null, "sizes_of_the_largest_moments_within_atomic_spheres_μB": {"Mn": 3.45}}, "ground_state": {"method": "r²SCAN+U", "program": "dft", "energy_above_hull_meV_per_atom": 34, "band_gap_eV": 0.0, "band_gap_with_spin_orbit_eV": 0.0, "magnetic_order": "ferromagnetic", "kind_of_order_is_decided_in_this_method": false}, "notes_on_the_results": {"notes": ["Both edges belong to the majority spin.", "The remaining notes are on the crystal's structure and ground state.", "The crystal comes out as a metal with its U, which suits insulators: a U favours moments, and an order of charges or orbitals that would open a gap can be missed."]}, "run_times": {"this_property": ["HSE06 single point with band energies, 2 runs (20 atoms, 100 k-points, spin-polarised): 2.6 min (bands at 12 k-points) and 3.6 min (bands at 10 k-points) on 16 vCPUs (AMD EPYC).", "PBEsol+U single point, 2 runs (20 atoms, 16 k-points, spin-polarised): 11 s each on 4 vCPUs (AMD EPYC).", "PBEsol+U search for the lowest filling of the orbitals (20 atoms, 16 k-points, spin-polarised, light settings): 1.7 min on 4 vCPUs (AMD EPYC).", "HSE06 single point with band energies (20 atoms, 100 k-points, bands at 12 k-points, spin-polarised): 15 min on 16 vCPUs (AMD EPYC).", "Together these used 5.9 vCPU-hours."]}}